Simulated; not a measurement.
{"material": "amorphous Al₀.₇Si₀.₃O₁.₆₅ on InAlAs₂", "family": "amorphous insulators on silicon, germanium and other cubic channels", "design": {"channel": "InAlAs2", "host": "Al", "guest": "Si", "share": 0.3, "nitrogen": 0}, "what": "one periodic stack of amorphous Al₀.₇Si₀.₃O₁.₆₅ and InAlAs₂(001), with two interfaces", "formula": "Al68In24As40O116Si19", "method": "A stack is periodic, with two abrupt interfaces on InAlAs₂(001), and has no native oxide, interlayer, hydrogen or fixed charge. Both of the channel's faces end in Al and In. The insulator has just enough extra anions to take the electrons of the faces' cut bonds. The channel is an unstrained, ordered cell of eight atoms, and not a random alloy. The insulator was melted and quenched between the faces by the learned potential PET-MAD, with every mass set to 25 u, under restraints that keep the channel whole, its back bonds free of anions, the anions apart and the film unpolarised. Then r²SCAN relaxed it for up to about eight steps at one k-point, with the channel's inner planes held, and lined up the two sides by the potentials at their atoms. The insulator's edges are medians over 6 cells of the glass alone, which PET-MAD quenched and r²SCAN relaxed. They are from PBE0 with 1/ε∞ of exact exchange, in one snapshot of PET-MAD's zero-point and 300 K vibrations. The channel's edges are HSE06's at r²SCAN's lattice, with the valence edge raised as spin–orbit coupling raises r²SCAN's. The code is our DFT code, but for the channel's lattice and spin–orbit shift and the glass's ε∞, which are VASP's.", "check_against_measurements": {"summary": "This method failed its check, against internal photoemission from one group on 12 channels and photoemission from seven groups on silicon. Between channels, a change in the insulator's conduction edge over the channel's valence edge was 0.68 eV off (root mean square), where 0.5 was allowed and predicting no change gives 0.70. A change of insulator was 0.69 eV off for electrons, against 0.64, and 0.87 for holes, against 0.92. Without silica, both were about twice as far off as predicting no change. Against internal photoemission, the conduction edges of insulators other than silica lay 0.5 eV too low on silicon, on average, and 0.5 eV too high on germanium. Barriers for holes were 0.7 eV too high on average, and Al₂O₃'s and HfO₂'s on silicon 0.9 to 2.3 eV too high. Nine of the alloy channels weren't compared, SiGe among them. The channel's gap, which the barrier for electrons subtracts, is unchecked, as are the density, the permittivity and the bonds.", "properties": {}}, "caveats": ["The potential feels no long-range field, and it sets where the ions near the interface end up, and so the interface's dipole. Melting eight pairs again in r²SCAN moved their mean barriers by up to 0.7 eV, and the standard errors leave that out.", "A stack has a gap if r²SCAN gives it over 0.3 eV at its one k-point. The others are averaged in, and the mean is unsound if they are the majority.", "By our own rule, a cell is partly crystallised if its cations' strongest Bragg peak is over half a perfect crystal's. Glassy ones have 0.15 to 0.4 of it, and some lie between.", "The hybrid's gaps of these glasses can miss those of real films by about 2 eV either way. Silica's is 9.9 eV against a measured 8.9 (Afanas'ev and Stesmans, 2000)."], "against_photoemission": "This very pair wasn't compared. In the check's Al₂O₃ on InAlAs₂, the insulator's conduction edge over the channel's valence edge is 0.50 eV below one group's measured value, and the barrier for holes is 1.56 eV above what follows from that group's gap of the insulator. This design may miss by another amount.", "this_stack": {"electron_barrier_ev": 2.923, "hole_barrier_ev": 3.585, "r2scan_gap_at_one_k_point_ev": 1.31}, "mean_of_all_stacks": {"electron_barrier_ev": 2.9, "hole_barrier_ev": 3.607, "percent_with_a_gap": 100.0}, "partly_crystallised": false, "strongest_bragg_peak_of_the_cations": 0.182, "mean_atom_of_the_channel_faces": {"bonds_to_insulator_anions": 2.25, "bonds_to_insulator_cations": 0.375, "bonds_along_the_face": 0.0, "share_with_under_four_bonds": 0.0}, "largest_force_left_ev_angstrom": 0.104, "quench_ps": 13.8, "structure_from_learned_potential": {"lattice_angstrom": [[11.771, 0.0, 0.0], [0.0, 11.771, 0.0], [0.0, 0.0, 33.394]], "sites_fractional": [["Al", 0.9828, 0.0005, 0.4357], ["In", 0.2229, 0.212, 0.4424], ["Al", 0.043, 0.5545, 0.4463], ["In", 0.2835, 0.7523, 0.4398], ["Al", 0.4808, 0.978, 0.4658], ["In", 0.7473, 0.259, 0.4354], ["Al", 0.526, 0.5485, 0.4487], ["In", 0.7621, 0.7575, 0.4293], ["As", 0.1163, 0.3813, 0.4035], ["As", 0.393, 0.1106, 0.4059], ["As", 0.1193, 0.8733, 0.3999], ["As", 0.3962, 0.6219, 0.3912], ["As", 0.6027, 0.386, 0.3991], ["As", 0.8865, 0.1372, 0.39], ["As", 0.6038, 0.8736, 0.3942], ["As", 0.9066, 0.6266, 0.3954], ["Al", 0.0071, 0.2613, 0.3521], ["In", 0.2532, 0.0011, 0.355], ["Al", 0.0093, 0.7569, 0.3517], ["In", 0.2503, 0.4961, 0.3533], ["Al", 0.4968, 0.2476, 0.3556], ["In", 0.7456, 0.9968, 0.3526], ["Al", 0.5035, 0.7507, 0.3496], ["In", 0.7517, 0.4988, 0.3541], ["As", 0.1142, 0.125, 0.3084], ["As", 0.3858, 0.375, 0.3084], ["As", 0.1142, 0.625, 0.3084], ["As", 0.3858, 0.875, 0.3084], ["As", 0.6142, 0.125, 0.3084], ["As", 0.8858, 0.375, 0.3084], ["As", 0.6142, 0.625, 0.3084], ["As", 0.8858, 0.875, 0.3084], ["Al", 0.0, 0.0, 0.2644], ["In", 0.25, 0.25, 0.2644], ["Al", 0.0, 0.5, 0.2644], ["In", 0.25, 0.75, 0.2644], ["Al", 0.5, 0.0, 0.2644], ["In", 0.75, 0.25, 0.2644], ["Al", 0.5, 0.5, 0.2644], ["In", 0.75, 0.75, 0.2644], ["As", 0.1142, 0.375, 0.2203], ["As", 0.3858, 0.125, 0.2203], ["As", 0.1142, 0.875, 0.2203], ["As", 0.3858, 0.625, 0.2203], ["As", 0.6142, 0.375, 0.2203], ["As", 0.8858, 0.125, 0.2203], ["As", 0.6142, 0.875, 0.2203], ["As", 0.8858, 0.625, 0.2203], ["Al", 0.0, 0.25, 0.1762], ["In", 0.25, 0.0, 0.1762], ["Al", 0.0, 0.75, 0.1762], ["In", 0.25, 0.5, 0.1762], ["Al", 0.5, 0.25, 0.1762], ["In", 0.75, 0.0, 0.1762], ["Al", 0.5, 0.75, 0.1762], ["In", 0.75, 0.5, 0.1762], ["As", 0.1142, 0.125, 0.1322], ["As", 0.3858, 0.375, 0.1322], ["As", 0.1142, 0.625, 0.1322], ["As", 0.3858, 0.875, 0.1322], ["As", 0.6142, 0.125, 0.1322], ["As", 0.8858, 0.375, 0.1322], ["As", 0.6142, 0.625, 0.1322], ["As", 0.8858, 0.875, 0.1322], ["Al", 0.0001, 0.0012, 0.0887], ["In", 0.2423, 0.2583, 0.0903], ["Al", 0.0037, 0.4974, 0.0915], ["In", 0.2567, 0.7485, 0.0868], ["Al", 0.4992, 0.9988, 0.0868], ["In", 0.7519, 0.2454, 0.0872], ["Al", 0.503, 0.4969, 0.0896], ["In", 0.7452, 0.7564, 0.0891], ["As", 0.1178, 0.3881, 0.0438], ["As", 0.3765, 0.1326, 0.0485], ["As", 0.1134, 0.8764, 0.047], ["As", 0.4017, 0.6242, 0.0448], ["As", 0.6119, 0.3703, 0.0452], ["As", 0.8925, 0.1263, 0.04], ["As", 0.619, 0.8789, 0.0399], ["As", 0.885, 0.6195, 0.0529], ["Al", 0.9733, 0.2922, 0.0038], ["In", 0.2328, 0.0195, 0.0051], ["Al", 0.9975, 0.7386, 0.0099], ["In", 0.2781, 0.4901, 0.0019], ["Al", 0.4743, 0.2593, 0.0046], ["In", 0.7893, 0.9649, 0.9987], ["Al", 0.5414, 0.7205, 0.9989], ["In", 0.7494, 0.5068, 0.0083], ["O", 0.9986, 0.5369, 0.7755], ["Si", 0.7396, 0.9701, 0.8979], ["Si", 0.851, 0.5887, 0.8911], ["O", 0.8098, 0.7126, 0.5051], ["Al", 0.2766, 0.8571, 0.5677], ["O", 0.5206, 0.4513, 0.4926], ["O", 0.849, 0.5811, 0.8439], ["O", 0.0443, 0.4363, 0.6282], ["O", 0.9082, 0.4587, 0.5615], ["Si", 0.9998, 0.8963, 0.6071], ["Si", 0.2203, 0.6084, 0.8498], ["O", 0.2384, 0.7586, 0.9652], ["O", 0.3035, 0.3251, 0.5734], ["Al", 0.0277, 0.8588, 0.7826], ["O", 0.6249, 0.9006, 0.8991], ["Si", 0.6891, 0.6498, 0.508], ["Al", 0.8844, 0.64, 0.7983], ["O", 0.774, 0.2388, 0.7027], ["Al", 0.1688, 0.9548, 0.9099], ["O", 0.182, 0.8731, 0.7875], ["Al", 0.4074, 0.6306, 0.6032], ["O", 0.578, 0.3131, 0.8962], ["Si", 0.7588, 0.9928, 0.481], ["Al", 0.8992, 0.1198, 0.5912], ["O", 0.7683, 0.6906, 0.7684], ["Al", 0.6323, 0.3981, 0.5217], ["Al", 0.168, 0.0044, 0.8144], ["Si", 0.2291, 0.3444, 0.5344], ["O", 0.4137, 0.8439, 0.4703], ["Si", 0.1048, 0.7176, 0.5157], ["Al", 0.8725, 0.9957, 0.7325], ["Al", 0.6607, 0.1067, 0.5883], ["O", 0.4889, 0.3571, 0.634], ["O", 0.3876, 0.3611, 0.9818], ["O", 0.0188, 0.9832, 0.8149], ["Si", 0.8419, 0.32, 0.8148], ["O", 0.4039, 0.6166, 0.5508], ["O", 0.6988, 0.5354, 0.539], ["Al", 0.8807, 0.8284, 0.5285], ["Al", 0.1785, 0.4939, 0.647], ["Si", 0.4266, 0.0017, 0.5514], ["O", 0.044, 0.2828, 0.7008], ["Al", 0.7003, 0.8279, 0.781], ["O", 0.8, 0.9474, 0.7766], ["O", 0.6507, 0.2073, 0.6296], ["Al", 0.2485, 0.3435, 0.864], ["Al", 0.0083, 0.5581, 0.5938], ["Al", 0.4676, 0.3529, 0.9326], ["Si", 0.6066, 0.3344, 0.6119], ["O", 0.8967, 0.223, 0.6332], ["O", 0.0296, 0.6759, 0.965], ["O", 0.0568, 0.6344, 0.5509], ["O", 0.2308, 0.662, 0.8059], ["O", 0.2096, 0.1125, 0.7841], ["O", 0.1642, 0.8029, 0.6734], ["O", 0.2415, 0.3481, 0.6551], ["Si", 0.5738, 0.8106, 0.8643], ["Al", 0.6068, 0.6043, 0.9248], ["O", 0.5432, 0.6363, 0.6196], ["Al", 0.8311, 0.2152, 0.5186], ["O", 0.2301, 0.9965, 0.8621], ["Al", 0.7753, 0.1576, 0.6602], ["Si", 0.9851, 0.4213, 0.5226], ["O", 0.1513, 0.4924, 0.7024], ["Al", 0.0547, 0.4328, 0.8092], ["O", 0.7233, 0.3673, 0.8302], ["O", 0.8696, 0.5946, 0.6173], ["Si", 0.4923, 0.7597, 0.7359], ["O", 0.5723, 0.6897, 0.8862], ["Al", 0.8784, 0.0391, 0.8107], ["Al", 0.382, 0.9733, 0.8763], ["O", 0.6473, 0.632, 0.9767], ["O", 0.1183, 0.6288, 0.6281], ["O", 0.8727, 0.3257, 0.7666], ["O", 0.1325, 0.7141, 0.7412], ["O", 0.0275, 0.2784, 0.9531], ["O", 0.2419, 0.5468, 0.9444], ["O", 0.7237, 0.5181, 0.9052], ["Al", 0.7017, 0.382, 0.8808], ["Al", 0.7794, 0.5118, 0.5848], ["Al", 0.4468, 0.7475, 0.514], ["O", 0.3013, 0.0047, 0.5727], ["Si", 0.2321, 0.2454, 0.7812], ["O", 0.5925, 0.7331, 0.5215], ["Al", 0.9873, 0.2411, 0.748], ["O", 0.0709, 0.0929, 0.4639], ["Al", 0.9602, 0.3405, 0.6576], ["Al", 0.0282, 0.7961, 0.6943], ["O", 0.5365, 0.6392, 0.7532], ["Al", 0.9148, 0.3761, 0.9325], ["Si", 0.3514, 0.8311, 0.9596], ["O", 0.309, 0.7523, 0.61], ["O", 0.6686, 0.8168, 0.8307], ["O", 0.495, 0.506, 0.933], ["O", 0.1419, 0.6689, 0.8827], ["O", 0.8669, 0.3836, 0.9836], ["O", 0.2971, 0.2914, 0.8195], ["O", 0.0576, 0.8682, 0.9202], ["Al", 0.062, 0.5854, 0.7297], ["O", 0.7057, 0.1072, 0.9075], ["O", 0.4578, 0.0927, 0.8873], ["Al", 0.6712, 0.5988, 0.7398], ["O", 0.807, 0.0192, 0.6873], ["O", 0.9498, 0.3726, 0.8375], ["Al", 0.0553, 0.1688, 0.5082], ["O", 0.2277, 0.7743, 0.5267], ["O", 0.9595, 0.2941, 0.5042], ["O", 0.4642, 0.7531, 0.9562], ["O", 0.9573, 0.123, 0.5421], ["O", 0.7039, 0.4614, 0.7487], ["O", 0.8203, 0.001, 0.8603], ["O", 0.5845, 0.3283, 0.5638], ["O", 0.8979, 0.8305, 0.9907], ["Al", 0.1509, 0.6719, 0.9353], ["O", 0.8523, 0.9278, 0.4505], ["O", 0.1537, 0.257, 0.889], ["O", 0.7093, 0.6257, 0.6878], ["O", 0.9828, 0.8904, 0.7324], ["O", 0.4154, 0.6293, 0.4771], ["O", 0.9477, 0.8565, 0.6523], ["O", 0.315, 0.5223, 0.6234], ["Al", 0.7995, 0.9154, 0.6473], ["O", 0.6999, 0.8177, 0.6452], ["O", 0.5351, 0.0468, 0.5761], ["O", 0.1362, 0.6512, 0.4715], ["O", 0.9745, 0.1253, 0.9013], ["O", 0.0064, 0.0295, 0.6096], ["O", 0.2898, 0.4247, 0.5022], ["O", 0.9619, 0.6561, 0.6978], ["O", 0.9068, 0.8373, 0.5797], ["O", 0.8171, 0.2999, 0.9029], ["O", 0.9673, 0.503, 0.4857], ["O", 0.9684, 0.7526, 0.8073], ["O", 0.9425, 0.5056, 0.9126], ["O", 0.1277, 0.8424, 0.5981], ["Al", 0.8412, 0.1584, 0.8825], ["O", 0.159, 0.0822, 0.9428], ["O", 0.3454, 0.595, 0.8675], ["O", 0.7759, 0.0379, 0.616], ["O", 0.2767, 0.286, 0.7384], ["O", 0.3719, 0.9165, 0.9964], ["O", 0.8201, 0.9362, 0.9354], ["O", 0.8472, 0.7122, 0.9109], ["O", 0.7388, 0.3242, 0.497], ["O", 0.3494, 0.3786, 0.9002], ["Si", 0.2385, 0.7541, 0.7702], ["Al", 0.6049, 0.7135, 0.6576], ["O", 0.4255, 0.8571, 0.5504], ["O", 0.4927, 0.7577, 0.6881], ["O", 0.316, 0.9121, 0.9209], ["O", 0.0151, 0.8179, 0.5064], ["O", 0.0977, 0.3062, 0.7805], ["O", 0.6617, 0.6087, 0.4613], ["Al", 0.3508, 0.3728, 0.6197], ["O", 0.7994, 0.1252, 0.4782], ["O", 0.8445, 0.1831, 0.8286], ["Al", 0.3956, 0.5191, 0.5122], ["O", 0.3599, 0.7777, 0.7523], ["Al", 0.7838, 0.3704, 0.7227], ["O", 0.1072, 0.4051, 0.5451], ["Al", 0.5652, 0.1645, 0.9091], ["Al", 0.9278, 0.8135, 0.9368], ["Si", 0.1842, 0.7508, 0.6305], ["O", 0.4506, 0.8625, 0.8534], ["Al", 0.3584, 0.5275, 0.9117], ["O", 0.7694, 0.1814, 0.5637], ["Al", 0.1878, 0.3409, 0.7029], ["O", 0.429, 0.0534, 0.5067], ["O", 0.5813, 0.8546, 0.7525], ["Si", 0.084, 0.1843, 0.9203], ["O", 0.5235, 0.2172, 0.9575], ["O", 0.1928, 0.2281, 0.5094], ["Al", 0.8456, 0.5864, 0.6706], ["O", 0.7872, 0.943, 0.524], ["O", 0.7095, 0.4242, 0.6179], ["O", 0.9352, 0.1079, 0.7588], ["O", 0.6283, 0.9878, 0.4693], ["O", 0.8749, 0.441, 0.6862], ["O", 0.1694, 0.4721, 0.8425]]}, "structure_after_r2scan": {"lattice_angstrom": [[11.771, 0.0, 0.0], [0.0, 11.771, 0.0], [0.0, 0.0, 33.394]], "sites_fractional": [["Al", 0.9723, 0.0006, 0.4345], ["In", 0.2159, 0.2069, 0.4425], ["Al", 0.0346, 0.5495, 0.444], ["In", 0.2731, 0.7491, 0.4393], ["Al", 0.4722, 0.975, 0.465], ["In", 0.7438, 0.2606, 0.4346], ["Al", 0.5089, 0.5466, 0.4472], ["In", 0.7579, 0.7532, 0.4308], ["As", 0.1124, 0.377, 0.403], ["As", 0.3884, 0.1117, 0.4057], ["As", 0.1129, 0.8726, 0.3999], ["As", 0.3895, 0.6239, 0.3897], ["As", 0.5956, 0.3837, 0.3986], ["As", 0.8798, 0.1382, 0.3888], ["As", 0.6016, 0.8707, 0.395], ["As", 0.9, 0.6262, 0.3939], ["Al", 0.0047, 0.2589, 0.3517], ["In", 0.2503, 0.9988, 0.3554], ["Al", 0.0063, 0.7556, 0.3514], ["In", 0.2467, 0.4926, 0.3533], ["Al", 0.4938, 0.2456, 0.3551], ["In", 0.7416, 0.9933, 0.3527], ["Al", 0.5026, 0.7504, 0.3494], ["In", 0.7477, 0.4963, 0.3543], ["As", 0.1142, 0.125, 0.3084], ["As", 0.3858, 0.375, 0.3084], ["As", 0.1142, 0.625, 0.3084], ["As", 0.3858, 0.875, 0.3084], ["As", 0.6142, 0.125, 0.3084], ["As", 0.8858, 0.375, 0.3084], ["As", 0.6142, 0.625, 0.3084], ["As", 0.8858, 0.875, 0.3084], ["Al", 0.0, 0.0, 0.2644], ["In", 0.25, 0.25, 0.2644], ["Al", 0.0, 0.5, 0.2644], ["In", 0.25, 0.75, 0.2644], ["Al", 0.5, 0.0, 0.2644], ["In", 0.75, 0.25, 0.2644], ["Al", 0.5, 0.5, 0.2644], ["In", 0.75, 0.75, 0.2644], ["As", 0.1142, 0.375, 0.2203], ["As", 0.3858, 0.125, 0.2203], ["As", 0.1142, 0.875, 0.2203], ["As", 0.3858, 0.625, 0.2203], ["As", 0.6142, 0.375, 0.2203], ["As", 0.8858, 0.125, 0.2203], ["As", 0.6142, 0.875, 0.2203], ["As", 0.8858, 0.625, 0.2203], ["Al", 0.0, 0.25, 0.1762], ["In", 0.25, 0.0, 0.1762], ["Al", 0.0, 0.75, 0.1762], ["In", 0.25, 0.5, 0.1762], ["Al", 0.5, 0.25, 0.1762], ["In", 0.75, 0.0, 0.1762], ["Al", 0.5, 0.75, 0.1762], ["In", 0.75, 0.5, 0.1762], ["As", 0.1142, 0.125, 0.1322], ["As", 0.3858, 0.375, 0.1322], ["As", 0.1142, 0.625, 0.1322], ["As", 0.3858, 0.875, 0.1322], ["As", 0.6142, 0.125, 0.1322], ["As", 0.8858, 0.375, 0.1322], ["As", 0.6142, 0.625, 0.1322], ["As", 0.8858, 0.875, 0.1322], ["Al", 0.9976, 0.0025, 0.0883], ["In", 0.2402, 0.2603, 0.09], ["Al", 0.0014, 0.4983, 0.0906], ["In", 0.2542, 0.7505, 0.087], ["Al", 0.4982, 0.9983, 0.0867], ["In", 0.7503, 0.2471, 0.087], ["Al", 0.5006, 0.4978, 0.0889], ["In", 0.743, 0.7582, 0.0887], ["As", 0.1122, 0.3861, 0.0421], ["As", 0.3727, 0.1308, 0.0484], ["As", 0.1081, 0.8743, 0.0462], ["As", 0.3956, 0.6241, 0.0442], ["As", 0.6065, 0.3684, 0.0438], ["As", 0.8885, 0.126, 0.0387], ["As", 0.6132, 0.8767, 0.0385], ["As", 0.8802, 0.6192, 0.0515], ["Al", 0.9655, 0.2921, 0.0018], ["In", 0.2257, 0.021, 0.0047], ["Al", 0.9911, 0.7383, 0.0078], ["In", 0.2708, 0.4914, 0.0004], ["Al", 0.4651, 0.2582, 0.0035], ["In", 0.7828, 0.9645, 0.9973], ["Al", 0.5315, 0.7193, 0.9971], ["In", 0.7424, 0.5072, 0.007], ["O", 0.9778, 0.5333, 0.7741], ["Si", 0.7245, 0.9644, 0.8971], ["Si", 0.8349, 0.5838, 0.8897], ["O", 0.7904, 0.7132, 0.5001], ["Al", 0.2572, 0.8537, 0.5663], ["O", 0.5023, 0.4493, 0.4908], ["O", 0.8302, 0.5777, 0.8423], ["O", 0.0237, 0.4319, 0.626], ["O", 0.8888, 0.4559, 0.558], ["Si", 0.9752, 0.8837, 0.6045], ["Si", 0.2058, 0.6032, 0.8476], ["O", 0.2249, 0.7572, 0.9645], ["O", 0.2859, 0.3267, 0.5716], ["Al", 0.0078, 0.8565, 0.781], ["O", 0.6098, 0.8947, 0.8978], ["Si", 0.6709, 0.6473, 0.506], ["Al", 0.8636, 0.6367, 0.7969], ["O", 0.7505, 0.2366, 0.7008], ["Al", 0.1547, 0.9508, 0.9084], ["O", 0.1621, 0.8701, 0.7852], ["Al", 0.387, 0.628, 0.6024], ["O", 0.5618, 0.3069, 0.8947], ["Si", 0.7509, 0.994, 0.4804], ["Al", 0.8758, 0.1172, 0.5894], ["O", 0.748, 0.6871, 0.7665], ["Al", 0.6134, 0.3962, 0.5202], ["Al", 0.1491, 0.0007, 0.8132], ["Si", 0.2116, 0.3447, 0.5326], ["O", 0.4046, 0.8411, 0.4686], ["Si", 0.0913, 0.7105, 0.5137], ["Al", 0.8532, 0.9936, 0.7315], ["Al", 0.638, 0.1036, 0.5872], ["O", 0.469, 0.3573, 0.6324], ["O", 0.3778, 0.3597, 0.9808], ["O", 0.9998, 0.9795, 0.8132], ["Si", 0.8237, 0.3151, 0.8137], ["O", 0.3863, 0.6158, 0.5498], ["O", 0.6819, 0.5344, 0.5371], ["Al", 0.8677, 0.8209, 0.5259], ["Al", 0.1572, 0.4902, 0.6458], ["Si", 0.405, 0.9999, 0.5494], ["O", 0.0233, 0.2784, 0.6989], ["Al", 0.6814, 0.8245, 0.7797], ["O", 0.7804, 0.9447, 0.7753], ["O", 0.6296, 0.2062, 0.6274], ["Al", 0.2331, 0.3396, 0.8621], ["Al", 0.9898, 0.554, 0.5919], ["Al", 0.452, 0.3479, 0.9312], ["Si", 0.5863, 0.3332, 0.6102], ["O", 0.8756, 0.2181, 0.6317], ["O", 0.0156, 0.6761, 0.9618], ["O", 0.0441, 0.6261, 0.5486], ["O", 0.2125, 0.6575, 0.8036], ["O", 0.1868, 0.11, 0.7829], ["O", 0.1416, 0.8022, 0.6712], ["O", 0.2203, 0.3451, 0.6534], ["Si", 0.5581, 0.805, 0.8634], ["Al", 0.5929, 0.5995, 0.9236], ["O", 0.5228, 0.6324, 0.6186], ["Al", 0.8162, 0.2183, 0.5182], ["O", 0.2149, 0.9905, 0.8601], ["Al", 0.7527, 0.1545, 0.6589], ["Si", 0.9669, 0.4211, 0.5189], ["O", 0.129, 0.4877, 0.7009], ["Al", 0.0361, 0.4302, 0.8079], ["O", 0.7056, 0.363, 0.829], ["O", 0.8513, 0.5894, 0.6155], ["Si", 0.472, 0.7574, 0.7339], ["O", 0.5568, 0.6837, 0.8847], ["Al", 0.8594, 0.0355, 0.8097], ["Al", 0.3667, 0.9681, 0.8746], ["O", 0.6356, 0.6291, 0.9747], ["O", 0.098, 0.6254, 0.6265], ["O", 0.8527, 0.3213, 0.7652], ["O", 0.1139, 0.7097, 0.7388], ["O", 0.0148, 0.2752, 0.9506], ["O", 0.2318, 0.5467, 0.9424], ["O", 0.709, 0.5127, 0.904], ["Al", 0.6851, 0.3767, 0.8797], ["Al", 0.7621, 0.5082, 0.5828], ["Al", 0.4306, 0.7451, 0.5133], ["O", 0.2782, 0.0018, 0.5693], ["Si", 0.2132, 0.2423, 0.7793], ["O", 0.5763, 0.7314, 0.5201], ["Al", 0.9691, 0.2384, 0.7468], ["O", 0.0587, 0.0916, 0.4634], ["Al", 0.9397, 0.3362, 0.6561], ["Al", 0.0067, 0.7923, 0.6927], ["O", 0.5149, 0.635, 0.7497], ["Al", 0.9007, 0.3718, 0.9306], ["Si", 0.3385, 0.8288, 0.9584], ["O", 0.2887, 0.7497, 0.6085], ["O", 0.6515, 0.8106, 0.8292], ["O", 0.4811, 0.501, 0.9305], ["O", 0.1322, 0.6671, 0.881], ["O", 0.8581, 0.3827, 0.9819], ["O", 0.2803, 0.2902, 0.8169], ["O", 0.0431, 0.864, 0.917], ["Al", 0.0411, 0.5816, 0.7285], ["O", 0.6901, 0.1014, 0.9065], ["O", 0.4434, 0.0869, 0.8854], ["Al", 0.6511, 0.5957, 0.738], ["O", 0.786, 0.016, 0.6866], ["O", 0.9325, 0.3671, 0.8357], ["Al", 0.0383, 0.1752, 0.5059], ["O", 0.2119, 0.7714, 0.5247], ["O", 0.942, 0.2979, 0.4969], ["O", 0.451, 0.7504, 0.955], ["O", 0.9441, 0.1467, 0.5433], ["O", 0.6826, 0.4584, 0.7461], ["O", 0.8028, 0.9957, 0.8589], ["O", 0.564, 0.3268, 0.5621], ["O", 0.8915, 0.8309, 0.9891], ["Al", 0.1399, 0.6706, 0.9335], ["O", 0.8411, 0.9287, 0.4486], ["O", 0.1376, 0.2511, 0.8856], ["O", 0.6901, 0.6237, 0.6859], ["O", 0.9624, 0.8871, 0.7306], ["O", 0.3981, 0.6277, 0.4758], ["O", 0.9242, 0.8511, 0.6503], ["O", 0.2936, 0.5204, 0.622], ["Al", 0.7765, 0.9135, 0.647], ["O", 0.678, 0.8153, 0.6423], ["O", 0.5114, 0.0467, 0.5748], ["O", 0.1271, 0.6458, 0.4695], ["O", 0.9592, 0.1218, 0.8992], ["O", 0.9768, 0.0167, 0.6036], ["O", 0.2708, 0.426, 0.5003], ["O", 0.9415, 0.652, 0.696], ["O", 0.8898, 0.8144, 0.577], ["O", 0.8009, 0.2954, 0.9018], ["O", 0.9514, 0.5071, 0.4829], ["O", 0.9484, 0.7489, 0.8046], ["O", 0.9287, 0.5003, 0.9097], ["O", 0.1066, 0.8368, 0.596], ["Al", 0.8247, 0.1534, 0.8816], ["O", 0.1452, 0.0789, 0.9402], ["O", 0.3322, 0.5855, 0.8637], ["O", 0.7517, 0.035, 0.6154], ["O", 0.257, 0.2782, 0.7358], ["O", 0.3622, 0.9184, 0.9934], ["O", 0.8068, 0.9303, 0.9338], ["O", 0.8316, 0.7072, 0.9097], ["O", 0.7221, 0.324, 0.4962], ["O", 0.3333, 0.3737, 0.8987], ["Si", 0.2184, 0.7507, 0.7683], ["Al", 0.5852, 0.7106, 0.656], ["O", 0.4067, 0.8557, 0.549], ["O", 0.4732, 0.7585, 0.686], ["O", 0.3016, 0.9063, 0.9188], ["O", 0.9999, 0.8081, 0.503], ["O", 0.0797, 0.306, 0.7782], ["O", 0.6442, 0.6055, 0.4596], ["Al", 0.3304, 0.3712, 0.6188], ["O", 0.7922, 0.1258, 0.4773], ["O", 0.8261, 0.1785, 0.8275], ["Al", 0.3782, 0.518, 0.5113], ["O", 0.3393, 0.7753, 0.7498], ["Al", 0.7639, 0.3664, 0.7217], ["O", 0.0869, 0.3998, 0.5422], ["Al", 0.5493, 0.1586, 0.9082], ["Al", 0.9165, 0.8066, 0.9355], ["Si", 0.1636, 0.7478, 0.629], ["O", 0.4352, 0.8566, 0.8518], ["Al", 0.3456, 0.5234, 0.909], ["O", 0.7467, 0.1712, 0.5606], ["Al", 0.1674, 0.336, 0.7014], ["O", 0.4109, 0.05, 0.5044], ["O", 0.5619, 0.8505, 0.7512], ["Si", 0.0695, 0.1801, 0.918], ["O", 0.507, 0.2116, 0.9561], ["O", 0.1789, 0.2279, 0.5074], ["Al", 0.826, 0.582, 0.669], ["O", 0.7853, 0.9433, 0.5229], ["O", 0.6912, 0.4211, 0.6155], ["O", 0.9165, 0.1053, 0.7573], ["O", 0.619, 0.9892, 0.4706], ["O", 0.8544, 0.4369, 0.6843], ["O", 0.152, 0.4687, 0.8406]]}, "definitions": "The barrier for holes is the channel's valence edge less the insulator's, and that for electrons is the insulator's conduction edge less the channel's. By our own rule, the glass's valence edge passes over one filled level for every 20 anions, which in oxides usually puts it 0.2 to 0.7 eV under the highest, and with nitrogen can put it further. Its conduction edge passes over up to as many empty levels that are spread over fewer than ten atoms.", "run_times": ["r²SCAN and HSE06 on the channel's crystal in our DFT code (8 atoms): 322 s on 16 vCPUs (Intel Xeon).", "melt, quench and vibrations of the glass with PET-MAD, 6 runs (122 atoms): 1,939 to 2,261 s each on 4 vCPUs (AMD EPYC, Intel Xeon).", "r²SCAN relaxation of the glass in our DFT code, 6 runs (122 atoms): 97 to 336 s each on 16 vCPUs (AMD EPYC, Intel Xeon).", "levels of the glass in our DFT code, once with HSE06 and twice with dielectric-dependent PBE0, 6 runs (122 atoms): 254 to 381 s each on 16 vCPUs (Intel Xeon).", "melt and quench of the insulator on the channel with PET-MAD, 10 runs (267 atoms): 872 to 1,167 s each on 16 vCPUs (AMD EPYC, Intel Xeon).", "r²SCAN relaxation of the stack in our DFT code, 10 runs (267 atoms): 198 to 991 s each on 16 vCPUs (AMD EPYC, Intel Xeon)."]}